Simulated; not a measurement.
{"formula": "RbHo2Cu3S5", "space_group": "Cmcm", "property": "elastic stiffness", "method": {"name": "r²SCAN, from the stresses under strains of about 1% with the atoms relaxed, at 0 K", "program": "our DFT code", "known_error": "In our tests of r²SCAN on semiconductors and insulators without moments, the bulk modulus was typically 6% from the measured one (167 crystals), and the shear modulus 4%, mostly too high (57)."}, "notes": ["The constants are the independent ones, in Voigt's notation, with x along a and y in the plane of a and b.", "The first three moduli are a polycrystal's, as Hill's means of Reuss's and Voigt's bounds, and they give the sound speeds and the Debye temperature. The hydrostatic bulk modulus is a single crystal's, in the limit of zero pressure. The minimum conductivity is Cahill's estimate of what vibrations alone would carry in the same solid fully disordered, at high temperature, and isn't the crystal's.", "An elastically stable crystal can still have unstable vibrations.", "With 4f held in the core, any softening from those electrons' order or their response to a strain is left out. In our tests on 19 such crystals of trivalent lanthanides, eight of them elements, the bulk modulus was typically 4% from the measured one.", "The remaining notes are on the crystal's structure and ground state.", "Ho is calculated as trivalent, with its 4f electrons held in the core, so their moment and levels are left out. Its PAW file is pslibrary's, regenerated with an added f projector that was set by agreement with VASP.", "r²SCAN puts Cu's and Ag's filled d levels too high, so such a compound's gap is typically 0.6 to 1.1 eV too narrow, and can close."], "values": {"bulk_modulus_GPa": 60.3, "shear_modulus_GPa": 35.9, "young_modulus_GPa": 89.8, "poisson_ratio": 0.25, "elastically_stable": true, "elastic_constants_GPa": {"C11": 137, "C12": 47.1, "C13": 15.2, "C22": 107, "C23": 29.8, "C33": 117, "C44": 26.2, "C55": 31.8, "C66": 37.5}, "density_g_per_cm3": 5.7, "hydrostatic_bulk_modulus_GPa": 59.9, "bulk_modulus_bounds_GPa": [59.9, 60.6], "shear_modulus_bounds_GPa": [34.7, 37.0], "universal_anisotropy_index": 0.34, "bulk_over_shear_modulus": 1.68, "young_moduli_along_x_y_z_GPa": [116, 85.5, 109], "linear_compressibilities_along_x_y_z_per_TPa": [4.71, 5.45, 6.52], "longitudinal_sound_speed_km_per_s": 4.36, "transverse_sound_speed_km_per_s": 2.51, "mean_sound_speed_km_per_s": 2.79, "debye_temperature_K": 304, "minimum_lattice_thermal_conductivity_W_per_m_K": 0.7}, "structure": {"cell": {"a": 3.922, "b": 13.843, "c": 16.447}, "sites": [["Rb", "4c", 0, 0.0653, 0.25], ["Ho", "8f", 0, 0.1928, 0.5932], ["Cu", "4c", 0, 0.3459, 0.25], ["Cu", "8f", 0, 0.4174, 0.5368], ["S", "4c", 0, 0.7624, 0.25], ["S", "8f", 0, 0.167, 0.0688], ["S", "8f", 0, 0.4382, 0.1136]], "relaxed_in": "r²SCAN", "starting_structure": "a measured one from the Crystallography Open Database"}, "ground_state": {"method": "r²SCAN", "program": "our DFT code", "energy_above_hull_meV_per_atom": 0, "magnetic_order_without_4f_moments": "none"}, "run_times": {"this_property": ["Our DFT code, r²SCAN relaxation in a fixed cell for the elastic constants, 7 runs (22 atoms, 48 k-points): from 22 s (2 steps) to 65 s (6 steps) on 16 vCPUs, summing to 5.0 min."]}}